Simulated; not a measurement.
{"formula": "Na4Ce3MnS8", "space_group": "R-3m", "property": "band gap", "method": {"name": "HSE06, without phonons or spin–orbit coupling", "program": "dft", "known_error": "In our tests on 44 magnetic insulators of 3d metals, HSE06 missed the measured gap, mostly an edge of absorption, by 0.7 eV on average, and was usually too wide."}, "notes": ["Whether the gap is direct is left open, since the calculated cell is nearly 4 copies of a smaller one, whose bands it folds together.", "HSE06 can hold up moments and open a false gap in a compound that is really a metal, as many with one d electron or a mixed valence are.", "The remaining notes are on the crystal's structure and ground state.", "r²SCAN leaves the 4f electron of trivalent Ce at the Fermi level, which can make an insulator a metal. A partly filled 4f shell has several states in r²SCAN, and a calculation can end in one that is up to 0.1 eV per atom above the lowest.", "Without a U, r²SCAN can turn an insulating sulfide or selenide with moments into a metal, as r²SCAN did GaV₄S₈ in our tests, though most such metals had no gap in HSE06 either.", "r²SCAN can give a metal moments that are too large, or that the real one lacks, and can choose the wrong order."], "caution": "The crystal's structure or ground state is in some doubt; see the notes after the results.", "values": {"band_gap_eV": 1.14, "gap_type": null, "least_direct_gap_eV": null}, "structure": {"cell": {"a": 8.069, "c": 19.828}, "sites": [["Na", "3a", 0, 0, 0], ["Na", "9e", 0.5, 0, 0], ["Ce", "9d", 0.5, 0, 0.5], ["Mn", "3b", 0, 0, 0.5], ["S", "6c", 0, 0, 0.2458], ["S", "18h", 0.162, 0.838, 0.5756]], "relaxed_in": "r²SCAN", "starting_structure": "a calculated one from the Alexandria database"}, "ground_state": {"method": "r²SCAN", "program": "dft", "energy_above_hull_meV_per_atom": 16, "band_gap_eV": 0.0, "magnetic_order": "ferromagnetic", "kind_of_order_is_decided_in_this_method": false}, "notes_on_the_results": {"notes": ["The structure was relaxed as a metal's, since r²SCAN leaves it no gap.", "The remaining notes are on the crystal's structure and ground state.", "The magnetic order is undecided, since the runs disagree on how the lowest states rank.", "The ground state's Fermi level lies about 0.1 eV above a gap of about 0.4 eV, with 2 electrons between them for every 16 atoms, and less than 0.1 eV below a gap of about 0.7 eV, with 1 hole between them for every 16 atoms."]}, "run_times": {"this_property": ["HSE06 single point with band energies (16 atoms, 48 k-points, bands at 5 k-points, spin-polarised): 2.0 h on 16 vCPUs (Intel Xeon)."]}}